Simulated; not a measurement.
{"formula": "BaPt2ZnSn", "space_group": "I-4m2", "property": "optical response and colour of a metal", "method": {"name": "r²SCAN", "program": "dft", "known_error": "In our tests on 21 metals, its reflectance near 633 nm missed the measured one by 4 percentage points in the median, but by 19 to 28 in copper, TiN and AuAl₂, and in an earlier test by 38 in VN."}, "notes": ["The spectrum is that of independent particles, without local fields or spin–orbit coupling. The free electrons' damping isn't calculated, but taken as 0.1 eV. The transitions between bands are smeared by 0.1 eV, and their lifetimes, which would smooth peaks and dips, are left out.", "A reflectance is a flat surface's at normal incidence, and the colour is that of its mirror reflection in daylight. They and ε are means over polarisations. The film is free-standing and has that mean ε, and the sunlight is AM1.5G. The sphere is far smaller than the wavelength, and a value for a range is a mean over photon energy.", "The lowest plasmon is taken as the first energy at which ε₁ rises through zero with an ε₂ under 2, or under 5 if that zero is sharp. The strongest peak of energy loss can lie far higher. Over 8 eV ε₁ often grazes zero, so the plasmon can be many eV wide, and another zero could have counted. Its energy hasn't been tested against measurement."], "values": {"unscreened_plasma_energy_of_free_electrons_eV": 5.12, "least_unscreened_plasma_energy_over_polarisations_eV": 4.0, "polarisation_of_plasmon_and_onset": "across c", "lowest_plasmon_eV": 11.77, "interband_onset_eV": null, "reflectance_percent": {"450 nm": 46, "550 nm": 50, "633 nm": 57, "650 nm": 58}, "permittivity_at_633_nm": {"ε1": -5.8, "ε2": 12}, "interband_ε2": {"0.5 eV": 35, "0.75 eV": 44, "1 eV": 29, "1.25 eV": 20, "1.5 eV": 16, "2 eV": 11, "3 eV": 9.9, "5 eV": 5.0}, "plasmonic_quality_−ε1/ε2_at_633_nm": 0.49, "colour_CIELAB": {"L*": 76, "a*": 5, "b*": 4, "C*": 6}, "sunlight_absorbed_by_an_opaque_piece_percent": 38, "daylight_through_a_10_nm_film_percent": 37, "width_of_hyperbolic_range_eV": 0.0, "absorption_of_a_small_sphere_in_water_um2_per_um3": {"400 to 700 nm": 23, "700 to 1350 nm": 6.6}, "mean_interband_ε2_from_800_to_2500_nm": 28}, "structure": {"cell": {"a": 4.484, "c": 11.306}, "sites": [["Ba", "2a", 0, 0, 0], ["Pt", "4e", 0, 0, 0.3777], ["Zn", "2c", 0, 0.5, 0.25], ["Sn", "2d", 0, 0.5, 0.75]], "relaxed_in": "r²SCAN", "starting_structure": "a calculated one from the Alexandria database"}, "ground_state": {"method": "r²SCAN", "program": "dft", "energy_above_hull_meV_per_atom": 89, "magnetic_order": "none"}, "notes_on_the_results": {"notes": ["The free electrons' plasma energy is 5.12 eV (5.6 across c and 4.0 along c). The plasmon is given for light polarised across c, where the crystal conducts best. That polarisation's ε₁ first rises through zero at 2.56 eV, but with an ε₂ of 9.6 that is too damped to count as a plasmon. The lowest zero that is sharp, or has little loss, is the plasmon at 11.77 eV.", "For light polarised across c, the ε₂ of the transitions between bands is already over 1 at 0.3 eV, the lowest energy that is looked at, so no onset is given. A clear window, in which it stays under 1 just above the plasmon, is looked for only where the plasmon lies under 5 eV.", "At 633 nm, by axis, ε is −3.4 + 12i across c and −11 + 12i along c. Depending on the polarisation, it reflects 52% across c and 68% along c, a contrast of 16 points.", "The absorption of a small sphere of it in water has no strong, clear peak between 0.5 and 5 eV, but rises to 84 μm² per μm³ by 5 eV. The sphere's plasmon needs ε₁ near −3.5 and a small ε₂.", "From 7.39 eV to 8 eV, the highest that is looked at, ε₁ is negative for one polarisation and positive for another, and that is the widest of several such stretches. But to count as hyperbolic it has to be larger in size than ε₂ in both, and no such range is 0.05 eV wide. Within that stretch it comes nearest at 7.99 eV, where ε is −0.29 + 4.1i across c and 0.73 + 3.9i along c."]}, "run_times": {"this_property": ["r²SCAN single point with independent-particle optics (5 atoms, 512 k-points, 86 bands, k·p interpolation between the k-points): 41 s on 4 vCPUs (AMD EPYC)."]}}